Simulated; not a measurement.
{"formula": "Ru2GaAl", "space_group": "P4/mmm", "property": "relaxed structure and formation energy", "method": {"name": "r²SCAN", "program": "dft", "known_error": "On alloys and other crystals with few anions or none in our tests, it missed measured formation enthalpies by 0.05 eV per atom and volumes by 1.5% on average. Its competing phases and elements may have used any of our builds. Put on one zero, their energies agreed within 0.13 meV per atom in nine of ten, but about one magnetic run in fifty ended in another state."}, "notes": ["A learned potential took the relaxation's first steps, and DFT finished it. No distortion of lower symmetry was looked for, except any that an order of spins or orbitals brings, so the crystal may be unstable against one.", "The hull is built from a list of measured and predicted phases of these elements, in the same method. Most of those were relaxed by a learned potential and then loosely by DFT, which in a few left the potential's cell as it was.", "In our tests the cohesive energies of 22 transition metals missed by 0.4 eV per atom on average, and a compound carries its elements' errors in proportion.", "The states at the Fermi level are averaged over about 0.1 eV.", "The formation energy is relative to hcp Ru, α-Ga and fcc Al."], "values": {"formation_energy_eV_per_atom": -0.523, "energy_above_hull_meV_per_atom": 1, "cohesive_energy_eV_per_atom": 5.28, "band_gap_eV": 0.0, "states_at_fermi_level_per_eV_per_atom": 0.8, "unenhanced_sommerfeld_coefficient_mJ_per_K2_per_mol_of_atoms": 1.89, "density_g_per_cm3": 9.28, "volume_Å3_per_atom": 13.37, "magnetic_order": "none", "dimensions_of_bonding": 3, "is_polar": false, "nearest_neighbours_Å": {"Ru–Al": 2.59, "Ru–Ga": 2.59}, "neighbours": {"Ru": "4 Ga at 2.59 Å, 4 Al at 2.59 Å and 6 Ru (1 at 2.98, 4 at 2.99 and 1 at 3.00 Å)", "Ga": "8 Ru at 2.59 Å, 2 Al at 2.99 Å and 4 Ga at 2.99 Å", "Al": "8 Ru at 2.59 Å, 2 Ga at 2.99 Å and 4 Al at 2.99 Å"}, "lowest_mixture_of_other_formulas": [{"formula": "Ru3GaAl2", "space_group": "Cmmm", "share_of_atoms": 0.5, "formation_energy_eV_per_atom": -0.59, "structure_is_from": "Alexandria"}, {"formula": "Ru3Ga2Al", "space_group": "Cmmm", "share_of_atoms": 0.5, "formation_energy_eV_per_atom": -0.46, "structure_is_from": "Alexandria"}], "energy_above_that_mixture_meV_per_atom": 1}, "structure": {"cell": {"a": 2.992, "c": 5.974}, "sites": [["Ru", "2g", 0, 0, 0.2493], ["Ga", "1c", 0.5, 0.5, 0], ["Al", "1d", 0.5, 0.5, 0.5]], "relaxed_in": "r²SCAN", "before_relaxation": {"source": "a calculated one from the Alexandria database", "space_group": "P4/mmm", "cell": {"a": 3.02, "c": 6.03}, "sites": [["Ru", "2g", 0, 0, 0.2498], ["Ga", "1c", 0.5, 0.5, 0], ["Al", "1d", 0.5, 0.5, 0.5]]}}, "notes_on_the_results": {"notes": ["Another structure of this formula, one from the Materials Project in space group Fm-3m, lies 5 meV per atom above the crystal, which counts as a tie, and has nearly the same volume.", "The relaxed crystal is itself among the listed phases, one from Alexandria.", "No lower state came from starting with parallel or opposed spins."]}, "run_times": {"relaxation_and_ground_state": ["The learned potential PET-MAD, first guess at the structure, which DFT may not use (4 atoms): 20 s on 4 vCPUs (AMD EPYC).", "r²SCAN single point, 10 runs: from 5 s (4 atoms, 576 k-points, light settings) to 15 s (4 atoms, 576 k-points, spin-polarised, light settings) on 4 vCPUs (Intel Xeon), summing to 2.0 min.", "r²SCAN relaxation (4 atoms, 810 k-points, 6 steps): 11 s on 4 vCPUs (Intel Xeon).", "r²SCAN relaxation (4 atoms, 3,872 k-points, 7 steps): 8 s on 16 vCPUs (AMD EPYC).", "r²SCAN single point with band energies (4 atoms, 810 k-points, bands at 364 k-points): 8 s on 4 vCPUs (Intel Xeon).", "Together these used 13 vCPU-minutes."]}}